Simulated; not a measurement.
{"formula": "Mg2Ir5SnB2", "space_group": "P4/mbm", "property": "Mössbauer parameters", "of": {"nucleus": "119Sn"}, "method": {"name": "r²SCAN", "program": "dft", "known_error": "In our tests its isomer shifts missed 27 measured ones by 0.12 mm/s on average, and its splittings were typically a quarter off, and too large for tin(II)."}, "notes": ["The parameters are for atoms at rest. Velocities are for the γ ray of 23.87 keV. The splitting has the sign of eQVzz, for the excited level's tabulated quadrupole moment Q of −132 mb (Stone, IAEA, INDC(NDS)-0833, 2021).", "The isomer shift is against CaSnO₃ or SnO₂, from the density at the nucleus by a straight line that is fitted to the measured shifts of 27 sites. How well it ranks similar crystals hasn't been tested.", "Spin–orbit coupling is left out, which can move the gradients at and beside Ir and Sn. In our tests it moved some heavy elements' by next to nothing, and Bi's in Bi₂Se₃ by over half."], "values": {"sites": {"Sn": {"isomer_shift_mm_per_s": 1.11, "quadrupole_splitting_mm_per_s": -1.06, "Vzz_1e21_V_per_m2": 12.8, "asymmetry": 0, "Vzz_axis": "along c (towards a neighbouring Sn)"}}}, "structure": {"cell": {"a": 9.607, "c": 2.972}, "sites": [["Mg", "4g", 0.1764, 0.6764, 0], ["Ir", "2c", 0, 0.5, 0.5], ["Ir", "8j", 0.0723, 0.2224, 0.5], ["Sn", "2a", 0, 0, 0], ["B", "4g", 0.3779, 0.8779, 0]], "relaxed_in": "r²SCAN", "starting_structure": "a calculated one from the Alexandria database"}, "ground_state": {"method": "r²SCAN", "program": "dft", "energy_above_hull_meV_per_atom": 0, "magnetic_order": "none"}, "notes_on_the_results": {"notes": ["By Löwdin's projections, Sn's valence shell holds 1.27 s and 3.00 p electrons, of which the p orbital along the axis of Vzz holds 0.83 electrons, and the two across it 1.08 each on average. These counts move charge from anions to cations, so they compare only between sites with like neighbours, and to about 0.03 electron. In our tests such counts followed large changes of a gradient, but not always those of about 10%. In a few test crystals an s electron was worth about +3.6 mm/s of shift, and a p electron −0.4."]}, "run_times": {"this_property": ["r²SCAN single point with electric field gradients, 2 runs (20 atoms): 11 s (700 k-points) and 12 s (324 k-points) on 16 vCPUs (AMD EPYC).", "r²SCAN single point (20 atoms, 324 k-points): 16 s on 16 vCPUs (AMD EPYC).", "Together these used 10 vCPU-minutes."]}}